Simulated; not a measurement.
{"formula": "Sr2N2F", "space_group": "C2/c", "property": "band gap", "method": {"name": "HSE06, without phonons or spin–orbit coupling", "program": "dft", "known_error": "We have no test on such magnets, and in our tests on 44 magnetic insulators of 3d metals HSE06 missed the measured gap by 0.7 eV on average."}, "notes": ["HSE06's band edges were sought on its k-mesh, at points where the ground state's bands lie at or near their edges, and where its own levels pointed to a narrower gap. So a place that symmetry doesn't fix is usually taken from those bands, and is only rough.", "Coordinates of k are in the reciprocal axes of the conventional cell."], "caution": "The crystal's structure or ground state is in some doubt; see the notes after the results.", "structure": {"cell": {"a": 13.336, "b": 4.326, "c": 6.515, "beta": 107.26}, "sites": [["Sr", "8f", 0.1382, 0.1759, 0.1104], ["N", "8f", 0.2212, 0.3675, 0.5162], ["F", "4e", 0, 0.9206, 0.25]], "relaxed_in": "r²SCAN", "starting_structure": "a calculated one from the Alexandria database"}, "values": {"band_gap_eV": 0.83, "gap_type": "indirect", "valence_top_at": "zone-boundary point k = (0.5, 0.5, −0.5)", "conduction_bottom_at": "near k = (0.74, 0.15, −0.46)", "least_direct_gap_eV": 1.18, "least_direct_gap_at": "near k = (0.92, 0.19, −0.46)", "sizes_of_the_largest_moments_within_atomic_spheres_μB": {"N": 0.17}}, "ground_state": {"method": "r²SCAN", "program": "dft", "energy_above_hull_meV_per_atom": 76, "band_gap_eV": 0.0, "magnetic_order": "antiferromagnetic"}, "notes_on_the_results": {"notes": ["The structure was relaxed as a metal's, since r²SCAN leaves it no gap.", "The remaining notes are on the crystal's structure and ground state.", "DFT often gives a metal weak moments that the real one lacks, so this one's may not be real.", "The ground state's bands, in r²SCAN, touch or overlap only slightly, and that functional can close a real gap."]}, "run_times": {"this_property": ["HSE06 single point with band energies, 2 runs (10 atoms, 80 k-points, spin-polarised): 65 s (bands at 14 k-points) and 66 s (bands at 6 k-points) on 16 vCPUs."]}}